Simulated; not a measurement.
{"formula": "KSb(PO4)2", "space_group": "R-3", "property": "dielectric response", "method": {"name": "r²SCAN perturbation theory, at 0 K", "program": "dft", "known_error": "In our tests against measurements, in r²SCAN, electronic permittivities of main-group and closed-shell compounds were typically 4% too high (65 crystals), and static ones under 20 were 4% off (85, mostly measured at room temperature)."}, "notes": ["The indices and the reflectance, at normal incidence, hold well below the gap and above the vibrations, and the polarisability is by Clausius and Mossotti's relation. A single permittivity is a mean over directions, and the single index and the reflectance follow from the mean electronic permittivity. The principal indices are listed lowest first, and the birefringence is their spread.", "Tensors have x along a and y in the plane of a and b, and a Born tensor is that of the atom at its site's listed position, with a row for each direction of the field. An element's sites are numbered in the structure's order.", "The listed frequencies are harmonic, at Γ and transverse, with each degenerate set given once. Stability away from Γ wasn't calculated.", "The values leave out spin–orbit coupling.", "The remaining notes are on the crystal's structure and ground state.", "The gap in r²SCAN is typically 20 to 30% too narrow, by our tests."], "structure": {"cell": {"a": 4.784, "c": 25.423}, "sites": [["K", "3a", 0, 0, 0], ["Sb", "3b", 0, 0, 0.5], ["P", "6c", 0, 0, 0.2355], ["O", "6c", 0, 0, 0.2936], ["O", "18f", 0.017, 0.3787, 0.8792]], "relaxed_in": "r²SCAN", "starting_structure": "a calculated one from the Materials Project"}, "values": {"static_permittivity": 7.17, "electronic_permittivity": 2.63, "ionic_permittivity": 4.55, "refractive_index": 1.62, "principal_refractive_indices": [1.605, 1.628, 1.628], "birefringence": 0.024, "reflectance_below_the_gap": 0.056, "electronic_polarisability_Å3_per_formula_unit": 14.1, "static_permittivity_tensor": [[7.48, 0, 0], [0, 7.48, 0], [0, 0, 6.55]], "electronic_permittivity_tensor": [[2.65, 0, 0], [0, 2.65, 0], [0, 0, 2.57]], "born_charges_e": [{"site": "K", "mean": 1.26, "tensor": [[1.2, 0, 0], [0, 1.2, 0], [0, 0, 1.38]]}, {"site": "Sb", "mean": 4.66, "tensor": [[5.2, -0.66, 0], [0.66, 5.2, 0], [0, 0, 3.59]]}, {"site": "P", "mean": 3.57, "tensor": [[3.72, 0.71, 0], [-0.71, 3.72, 0], [0, 0, 3.27]]}, {"site": "O1", "mean": -1.4, "tensor": [[-1.12, -0.08, 0], [0.08, -1.12, 0], [0, 0, -1.94]]}, {"site": "O2", "mean": -1.71, "tensor": [[-2.06, -0.83, -0.7], [-0.63, -1.8, -0.46], [-0.56, -0.43, -1.27]]}], "infrared_active_frequencies_cm-1": [79, 91, 150, 272, 277, 418, 445, 507, 626, 959, 1001, 1224], "permittivity_that_each_adds": [1.1, 1.02, 0.3, 0.09, 1.06, 0.15, 0.01, 0.08, 0.17, 0.45, 0.04, 0.08], "other_optical_frequencies_cm-1": [141, 231, 248, 393, 436, 514, 622, 915, 1012, 1287], "highest_polar_longitudinal_frequency_cm-1": 1289}, "ground_state": {"method": "r²SCAN", "program": "dft", "energy_above_hull_meV_per_atom": 0, "magnetic_order": "none"}, "notes_on_the_results": {"notes": ["Of the 4.55 that the ions add to the mean permittivity, 1.10 comes from the vibration at 79 cm⁻¹ (kinetic energy 87% K), 1.06 from that at 277 cm⁻¹ (52% O and 42% Sb) and 1.02 from that at 91 cm⁻¹ (88% K). The polar vibrations' mean frequency, weighted by what each adds and taken over inverse squares, is 118 cm⁻¹.", "The lowest optical vibration's kinetic energy is 87% K, and the highest one's 57% O and 43% P.", "The structure's symmetry forbids piezoelectricity."]}, "run_times": {"this_property": ["r²SCAN DFPT Γ-point phonons, permittivity and Born charges with their ground state (12 atoms, 64 k-points, further k-points of its own for the field's response): 27 s on 16 vCPUs (Intel Xeon)."]}}